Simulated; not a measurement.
{"formula": "BiF3", "space_group": "Pnma", "property": "refractive index and optical absorption", "method": {"name": "r²SCAN by independent particles, moved to HSE06's gap, without excitons, local fields, phonons or spin–orbit coupling", "program": "dft", "known_error": "In our tests on 54 crystals with direct gaps over 1.2 eV, it missed the refractive index measured below the gap by 3% on average, while Abbe numbers were about a quarter too high, and absorption near the edge was often only half the measured."}, "notes": ["If p, d or f levels of Bi form a band edge, spin–orbit coupling mixes them, which can brighten a weak or forbidden transition, though not one that parity forbids, and can shrink the spread between polarisations.", "The onsets share the error of HSE06's gap. In our tests on 56 compounds of Tl, Pb or Bi, HSE06 without spin–orbit coupling missed the measured gap by 0.5 eV on average, and was usually too wide.", "Coordinates of k are in the reciprocal axes of the conventional cell.", "The remaining notes are on the crystal's structure and ground state.", "A crystal with this formula and space group has been made, but this one began from another, predicted structure, and needn't have the same arrangement of atoms.", "Without spin–orbit coupling, the gap in r²SCAN of a compound of Pb, Bi or Po can be far wider than the real one, as it is in PbTe and Bi₂Te₃.", "With spin–orbit coupling a gap in r²SCAN is usually too narrow, so it needn't be nearer the real one than the gap without."], "caution": "Some of these results are doubtful; see the notes after them.", "structure": {"cell": {"a": 6.552, "b": 7.051, "c": 4.814}, "sites": [["Bi", "4c", 0.1369, 0.25, 0.0356], ["F", "4c", 0.4634, 0.25, 0.8759], ["F", "8d", 0.164, 0.5594, 0.8593]], "relaxed_in": "r²SCAN", "starting_structure": "a guess, made by putting other elements into a known structure and scaling its cell"}, "values": {"refractive_index_at_long_wavelengths": 1.83, "electronic_permittivity": 3.35, "refractive_index_at_589_nm": 1.86, "refractive_index_at_589_nm_by_polarisation": {"along a": 1.88, "along b": 1.87, "along c": 1.83}, "birefringence_at_long_wavelengths": 0.052, "birefringence_at_589_nm": 0.051, "abbe_number": 39, "onset_of_direct_absorption_at_1_per_μm_eV": 6.28, "onset_above_band_gap_eV": 0.11, "onset_of_direct_absorption_at_10_per_μm_eV": 6.29, "direct_absorption_at_589_nm_per_μm": 0, "efficiency_of_an_ideal_solar_cell_0.5_μm_thick_by_direct_absorption_percent": 0.0}, "measured": ["Measured on BiF3 (phase not stated): refractive index 1.74 (at 589 nm).", "Measured on BiF3 (cubic, Fm-3m): refractive index 1.74 (at 589 nm)."], "ground_state": {"method": "r²SCAN", "program": "dft", "energy_above_hull_meV_per_atom": 0, "magnetic_order": "none"}, "notes_on_the_results": {"notes": ["Every transition is moved up by 0.86 eV, which makes the least direct gap 6.28 eV, as in HSE06. The band gap in HSE06 is 6.17 eV, and without phonons nothing is absorbed between the two.", "The transition across r²SCAN's least direct gap, at a point near k = (0.2, 0, 0.22), is weak: its Kane energy 2|p|²/m is 0.89 eV, as a mean over polarisations (0.12 along a, 0.00 along b and 2.5 along c). The first transition at that point whose mean Kane energy is 1 eV or more lies 0.51 eV higher. But absorption is strong just above that gap, so the transition across the least direct gap doesn't describe the edge.", "Some polarisation reaches 1 per μm at 6.28 eV, and at 6.50 eV all of them do, a spread of 0.22 eV. By axis, it is first reached at 6.32 eV along a, 6.50 eV along b and 6.28 eV along c.", "Up to 13 eV, the mean ε₂, smoothed by 0.1 eV, has peaks of 5.0 at 7.0 eV and 5.1 at 8.9 eV.", "Spin–orbit coupling, which is left out, narrows the least direct gap by 1.12 eV, and may move the onsets by as much.", "The remaining notes are on the crystal's structure and ground state.", "The crystal's relaxation began in space group Pna2_1 with 16 atoms in the primitive cell, and ended within 0.03 Å of the higher symmetry of space group Pnma."]}, "run_times": {"this_property": ["HSE06 single point with band energies (16 atoms, 36 k-points, bands at 10 k-points): 23 s on 16 vCPUs (AMD EPYC).", "r²SCAN single point with independent-particle optics (16 atoms, 72 k-points, 36-point k-mesh for the optics, 121 bands, k·p interpolation between the k-points): 41 s on 4 vCPUs (AMD EPYC).", "r²SCAN single point with independent-particle optics (16 atoms, 72 k-points, 1 k-point for the optics, 31 empty bands): 15 s on 4 vCPUs (AMD EPYC).", "Together these used 9.9 vCPU-minutes."]}}